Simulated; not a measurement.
{"material": "amorphous Si₀.₉Mg₀.₁O₁.₉ on Si", "family": "amorphous insulators on silicon, germanium and other cubic channels", "design": {"channel": "Si", "host": "Si", "guest": "Mg", "share": 0.1, "nitrogen": 0}, "what": "one periodic stack of amorphous Si₀.₉Mg₀.₁O₁.₉ and Si(001), with two interfaces", "formula": "Mg4O100Si128", "method": "A stack is periodic, with two abrupt interfaces on Si(001), and has no native oxide, interlayer, hydrogen or fixed charge. The insulator has just enough extra anions to take the electrons of the faces' cut bonds. The insulator was melted and quenched between the faces by the learned potential PET-MAD, with every mass set to 25 u, under restraints that keep the channel whole, its back bonds free of anions, the anions apart and the film unpolarised. Then r²SCAN relaxed it for up to about eight steps at one k-point, with the channel's inner planes held, and lined up the two sides by the potentials at their atoms. The insulator's edges are medians over 6 cells of the glass alone, which PET-MAD quenched and r²SCAN relaxed. They are from PBE0 with 1/ε∞ of exact exchange, in one snapshot of PET-MAD's zero-point and 300 K vibrations. The channel's edges are HSE06's at r²SCAN's lattice, with the valence edge raised as spin–orbit coupling raises r²SCAN's. The code is our DFT code, but for the channel's lattice and spin–orbit shift and the glass's ε∞, which are VASP's.", "check_against_measurements": {"summary": "This method failed its check, against internal photoemission from one group on 12 channels and photoemission from seven groups on silicon. Between channels, a change in the insulator's conduction edge over the channel's valence edge was 0.68 eV off (root mean square), where 0.5 was allowed and predicting no change gives 0.70. A change of insulator was 0.69 eV off for electrons, against 0.64, and 0.87 for holes, against 0.92. Without silica, both were about twice as far off as predicting no change. Against internal photoemission, the conduction edges of insulators other than silica lay 0.5 eV too low on silicon, on average, and 0.5 eV too high on germanium. Barriers for holes were 0.7 eV too high on average, and Al₂O₃'s and HfO₂'s on silicon 0.9 to 2.3 eV too high. Nine of the alloy channels weren't compared, SiGe among them. The channel's gap, which the barrier for electrons subtracts, is unchecked, as are the density, the permittivity and the bonds.", "properties": {}}, "caveats": ["The potential feels no long-range field, and it sets where the ions near the interface end up, and so the interface's dipole. Melting eight pairs again in r²SCAN moved their mean barriers by up to 0.7 eV, and the standard errors leave that out.", "A stack has a gap if r²SCAN gives it over 0.3 eV at its one k-point. The others are averaged in, and the mean is unsound if they are the majority.", "By our own rule, a cell is partly crystallised if its cations' strongest Bragg peak is over half a perfect crystal's. Glassy ones have 0.15 to 0.4 of it, and some lie between.", "The hybrid's gaps of these glasses can miss those of real films by about 2 eV either way. Silica's is 9.9 eV against a measured 8.9 (Afanas'ev and Stesmans, 2000)."], "against_photoemission": "This very pair wasn't compared. In the check's SiO₂ on Si, the insulator's conduction edge over the channel's valence edge is 0.11 eV below the median of 3 series of measurements (whose values span 0.2 eV), and the barrier for holes is 1.13 eV above the median of 5 series of measurements (whose values span 0.5 eV). This design may miss by another amount.", "this_stack": {"electron_barrier_ev": 2.079, "hole_barrier_ev": 5.669, "r2scan_gap_at_one_k_point_ev": 1.206}, "mean_of_all_stacks": {"electron_barrier_ev": 2.209, "hole_barrier_ev": 5.541, "percent_with_a_gap": 90.0}, "partly_crystallised": false, "strongest_bragg_peak_of_the_cations": 0.259, "mean_atom_of_the_channel_faces": {"bonds_to_insulator_anions": 2.062, "bonds_to_insulator_cations": 0.0, "bonds_along_the_face": 0.0, "share_with_under_four_bonds": 0.0}, "largest_force_left_ev_angstrom": 0.117, "quench_ps": 13.8, "structure_from_learned_potential": {"lattice_angstrom": [[10.88, 0.0, 0.0], [0.0, 10.88, 0.0], [0.0, 0.0, 32.426]], "sites_fractional": [["Si", 0.0435, 0.0204, 0.4224], ["Si", 0.2383, 0.234, 0.4125], ["Si", 0.9555, 0.4778, 0.4266], ["Si", 0.2617, 0.7744, 0.4189], ["Si", 0.4643, 0.9881, 0.4178], ["Si", 0.7555, 0.2605, 0.4183], ["Si", 0.5175, 0.5399, 0.4172], ["Si", 0.7322, 0.7371, 0.4191], ["Si", 0.1165, 0.3846, 0.3821], ["Si", 0.3707, 0.1229, 0.3714], ["Si", 0.1235, 0.8757, 0.3758], ["Si", 0.3702, 0.6333, 0.3762], ["Si", 0.6165, 0.3774, 0.3789], ["Si", 0.8766, 0.116, 0.3824], ["Si", 0.6211, 0.8806, 0.38], ["Si", 0.8679, 0.622, 0.3788], ["Si", 0.9982, 0.2499, 0.3384], ["Si", 0.2464, 0.996, 0.3327], ["Si", 0.9959, 0.7463, 0.3368], ["Si", 0.246, 0.4997, 0.3372], ["Si", 0.5001, 0.252, 0.3348], ["Si", 0.7512, 0.9985, 0.3376], ["Si", 0.5002, 0.7562, 0.3355], ["Si", 0.7474, 0.4966, 0.3357], ["Si", 0.125, 0.125, 0.2936], ["Si", 0.375, 0.375, 0.2936], ["Si", 0.125, 0.625, 0.2936], ["Si", 0.375, 0.875, 0.2936], ["Si", 0.625, 0.125, 0.2936], ["Si", 0.875, 0.375, 0.2936], ["Si", 0.625, 0.625, 0.2936], ["Si", 0.875, 0.875, 0.2936], ["Si", 0.0, 0.0, 0.2516], ["Si", 0.25, 0.25, 0.2516], ["Si", 0.0, 0.5, 0.2516], ["Si", 0.25, 0.75, 0.2516], ["Si", 0.5, 0.0, 0.2516], ["Si", 0.75, 0.25, 0.2516], ["Si", 0.5, 0.5, 0.2516], ["Si", 0.75, 0.75, 0.2516], ["Si", 0.125, 0.375, 0.2097], ["Si", 0.375, 0.125, 0.2097], ["Si", 0.125, 0.875, 0.2097], ["Si", 0.375, 0.625, 0.2097], ["Si", 0.625, 0.375, 0.2097], ["Si", 0.875, 0.125, 0.2097], ["Si", 0.625, 0.875, 0.2097], ["Si", 0.875, 0.625, 0.2097], ["Si", 0.0, 0.25, 0.1678], ["Si", 0.25, 0.0, 0.1678], ["Si", 0.0, 0.75, 0.1678], ["Si", 0.25, 0.5, 0.1678], ["Si", 0.5, 0.25, 0.1678], ["Si", 0.75, 0.0, 0.1678], ["Si", 0.5, 0.75, 0.1678], ["Si", 0.75, 0.5, 0.1678], ["Si", 0.125, 0.125, 0.1258], ["Si", 0.375, 0.375, 0.1258], ["Si", 0.125, 0.625, 0.1258], ["Si", 0.375, 0.875, 0.1258], ["Si", 0.625, 0.125, 0.1258], ["Si", 0.875, 0.375, 0.1258], ["Si", 0.625, 0.625, 0.1258], ["Si", 0.875, 0.875, 0.1258], ["Si", 0.0032, 0.9997, 0.0798], ["Si", 0.2478, 0.2534, 0.0823], ["Si", 0.0046, 0.4986, 0.0847], ["Si", 0.2504, 0.748, 0.0833], ["Si", 0.5023, 0.0042, 0.0844], ["Si", 0.7583, 0.2433, 0.0813], ["Si", 0.5023, 0.4983, 0.0846], ["Si", 0.7491, 0.7535, 0.0866], ["Si", 0.1363, 0.3946, 0.0392], ["Si", 0.3798, 0.1282, 0.042], ["Si", 0.1348, 0.8705, 0.0377], ["Si", 0.3839, 0.6292, 0.0434], ["Si", 0.6325, 0.375, 0.0436], ["Si", 0.8863, 0.1298, 0.0332], ["Si", 0.6342, 0.883, 0.0447], ["Si", 0.8779, 0.6288, 0.0479], ["Si", 0.0287, 0.2645, 0.9951], ["Si", 0.2988, 0.9675, 0.001], ["Si", 0.9819, 0.7565, 0.0021], ["Si", 0.2901, 0.5001, 0.995], ["Si", 0.4858, 0.2796, 0.003], ["Si", 0.7767, 0.9674, 0.9969], ["Si", 0.5151, 0.754, 0.0039], ["Si", 0.7279, 0.5347, 0.0078], ["O", 0.8726, 0.3137, 0.6821], ["Si", 0.9601, 0.7618, 0.783], ["Si", 0.2549, 0.7198, 0.8161], ["O", 0.3354, 0.2361, 0.9169], ["Si", 0.1848, 0.4255, 0.5469], ["Si", 0.556, 0.4897, 0.861], ["Si", 0.4545, 0.2417, 0.6341], ["O", 0.2657, 0.5359, 0.5673], ["O", 0.4594, 0.4758, 0.8238], ["O", 0.9361, 0.6971, 0.5907], ["O", 0.051, 0.3322, 0.8774], ["O", 0.3945, 0.8572, 0.9975], ["Si", 0.7448, 0.2105, 0.5116], ["O", 0.569, 0.7655, 0.6722], ["O", 0.2823, 0.9512, 0.5101], ["O", 0.7027, 0.2202, 0.4633], ["Si", 0.4242, 0.0133, 0.5099], ["O", 0.2735, 0.4737, 0.704], ["Si", 0.7151, 0.6509, 0.8106], ["O", 0.3129, 0.8376, 0.787], ["O", 0.5393, 0.3707, 0.8907], ["Si", 0.5177, 0.7545, 0.86], ["Si", 0.1736, 0.4678, 0.6657], ["Si", 0.3565, 0.3971, 0.4789], ["O", 0.0387, 0.4917, 0.6874], ["O", 0.6903, 0.5297, 0.8409], ["Si", 0.9127, 0.4477, 0.5216], ["Si", 0.9765, 0.0365, 0.6413], ["Si", 0.5489, 0.1082, 0.8387], ["O", 0.8908, 0.8713, 0.9917], ["O", 0.1666, 0.3414, 0.6421], ["O", 0.2245, 0.4304, 0.4985], ["O", 0.8517, 0.3148, 0.814], ["O", 0.0468, 0.9555, 0.4699], ["O", 0.8545, 0.7122, 0.817], ["O", 0.1027, 0.7358, 0.7963], ["Si", 0.678, 0.9495, 0.5449], ["O", 0.2108, 0.2913, 0.5671], ["O", 0.8596, 0.3066, 0.5173], ["O", 0.0284, 0.127, 0.6812], ["O", 0.1914, 0.192, 0.8257], ["O", 0.0468, 0.4584, 0.796], ["Si", 0.3813, 0.471, 0.7821], ["Si", 0.9302, 0.3635, 0.9089], ["O", 0.879, 0.4825, 0.62], ["O", 0.5033, 0.5409, 0.6649], ["O", 0.9267, 0.9258, 0.6792], ["O", 0.9518, 0.1298, 0.8475], ["O", 0.6389, 0.2518, 0.5433], ["Si", 0.9325, 0.1988, 0.7092], ["O", 0.7173, 0.9534, 0.9495], ["O", 0.325, 0.1654, 0.628], ["Si", 0.6849, 0.0659, 0.6326], ["Si", 0.0442, 0.8003, 0.5837], ["Mg", 0.1216, 0.5625, 0.7517], ["O", 0.5974, 0.8551, 0.8846], ["O", 0.3846, 0.383, 0.9891], ["O", 0.3726, 0.872, 0.426], ["O", 0.3698, 0.7667, 0.8549], ["O", 0.3317, 0.2845, 0.4478], ["Si", 0.8213, 0.5976, 0.5921], ["Si", 0.9423, 0.3652, 0.779], ["O", 0.9516, 0.5063, 0.4764], ["Si", 0.3181, 0.2033, 0.7981], ["O", 0.5512, 0.7708, 0.9537], ["Si", 0.6025, 0.8809, 0.7022], ["O", 0.9275, 0.5164, 0.8992], ["O", 0.0079, 0.9194, 0.6089], ["O", 0.1412, 0.132, 0.431], ["O", 0.2166, 0.5888, 0.6421], ["Mg", 0.3169, 0.6398, 0.9027], ["O", 0.7619, 0.0627, 0.5205], ["O", 0.2626, 0.559, 0.9507], ["O", 0.765, 0.8354, 0.5403], ["O", 0.1349, 0.111, 0.8987], ["O", 0.426, 0.6829, 0.6084], ["O", 0.8161, 0.2832, 0.891], ["O", 0.5443, 0.2326, 0.9587], ["Si", 0.866, 0.618, 0.9343], ["O", 0.4729, 0.4754, 0.7428], ["O", 0.7318, 0.8655, 0.7276], ["O", 0.5944, 0.7349, 0.8179], ["O", 0.8146, 0.5359, 0.5459], ["O", 0.6189, 0.6321, 0.0057], ["O", 0.8465, 0.4422, 0.7521], ["O", 0.1979, 0.7645, 0.4657], ["Si", 0.085, 0.1876, 0.8602], ["O", 0.9576, 0.3325, 0.9558], ["Si", 0.2808, 0.6445, 0.601], ["O", 0.8052, 0.5589, 0.6873], ["O", 0.5288, 0.1209, 0.8881], ["O", 0.9479, 0.6586, 0.7452], ["Si", 0.8212, 0.5776, 0.7357], ["O", 0.4388, 0.3183, 0.677], ["O", 0.8173, 0.8046, 0.4513], ["O", 0.8362, 0.0969, 0.7284], ["O", 0.5905, 0.1825, 0.6346], ["O", 0.7058, 0.6262, 0.7615], ["O", 0.4647, 0.0529, 0.4632], ["O", 0.4515, 0.363, 0.5142], ["Mg", 0.8867, 0.8666, 0.5001], ["O", 0.9844, 0.6773, 0.9575], ["Si", 0.4921, 0.2649, 0.548], ["O", 0.7858, 0.5195, 0.9603], ["O", 0.4605, 0.325, 0.5924], ["Si", 0.191, 0.2208, 0.6118], ["O", 0.2843, 0.017, 0.9528], ["O", 0.4219, 0.1352, 0.5388], ["O", 0.304, 0.3422, 0.7791], ["O", 0.5383, 0.9289, 0.5252], ["Si", 0.4094, 0.9486, 0.7759], ["O", 0.6815, 0.6351, 0.6111], ["O", 0.4251, 0.5076, 0.4553], ["Si", 0.551, 0.6584, 0.6373], ["O", 0.1996, 0.6317, 0.856], ["O", 0.0786, 0.1272, 0.6101], ["O", 0.8633, 0.3613, 0.4245], ["O", 0.9356, 0.8954, 0.764], ["O", 0.6967, 0.1383, 0.8335], ["O", 0.0008, 0.2615, 0.7494], ["O", 0.5054, 0.9827, 0.8148], ["Si", 0.4862, 0.2432, 0.9131], ["Si", 0.8592, 0.9473, 0.7224], ["Si", 0.2297, 0.1439, 0.9356], ["Si", 0.8222, 0.2085, 0.8465], ["O", 0.5115, 0.6163, 0.8853], ["O", 0.3311, 0.0795, 0.7697], ["O", 0.0575, 0.8334, 0.5322], ["O", 0.6331, 0.9939, 0.6726], ["O", 0.6492, 0.9912, 0.5916], ["O", 0.6266, 0.6329, 0.4333], ["O", 0.8324, 0.092, 0.6318], ["O", 0.2885, 0.5939, 0.7831], ["O", 0.0387, 0.45, 0.5483], ["O", 0.1875, 0.7571, 0.5908], ["O", 0.4518, 0.212, 0.8213], ["O", 0.1485, 0.2003, 0.9727], ["Mg", 0.0685, 0.5132, 0.853], ["Si", 0.8973, 0.4535, 0.6679], ["Si", 0.6645, 0.8275, 0.9288], ["O", 0.4904, 0.911, 0.7354], ["Si", 0.427, 0.4542, 0.6956], ["Si", 0.1576, 0.8782, 0.4961], ["O", 0.7763, 0.7271, 0.9179]]}, "structure_after_r2scan": {"lattice_angstrom": [[10.88, 0.0, 0.0], [0.0, 10.88, 0.0], [0.0, 0.0, 32.426]], "sites_fractional": [["Si", 0.0401, 0.0224, 0.4215], ["Si", 0.2345, 0.2329, 0.4118], ["Si", 0.9529, 0.4762, 0.4253], ["Si", 0.2588, 0.7749, 0.4179], ["Si", 0.4602, 0.9867, 0.4169], ["Si", 0.753, 0.261, 0.4173], ["Si", 0.5141, 0.5407, 0.4168], ["Si", 0.7267, 0.7359, 0.4186], ["Si", 0.1146, 0.3847, 0.3817], ["Si", 0.368, 0.1229, 0.3712], ["Si", 0.1201, 0.8765, 0.3756], ["Si", 0.3677, 0.6334, 0.3757], ["Si", 0.6136, 0.3782, 0.379], ["Si", 0.8739, 0.1161, 0.382], ["Si", 0.6182, 0.881, 0.3798], ["Si", 0.8654, 0.6222, 0.379], ["Si", 0.9974, 0.249, 0.338], ["Si", 0.2454, 0.9948, 0.3324], ["Si", 0.9941, 0.7449, 0.3365], ["Si", 0.2453, 0.4987, 0.3367], ["Si", 0.4994, 0.2513, 0.3347], ["Si", 0.7495, 0.9973, 0.3371], ["Si", 0.4987, 0.7557, 0.3352], ["Si", 0.7464, 0.4957, 0.3356], ["Si", 0.125, 0.125, 0.2936], ["Si", 0.375, 0.375, 0.2936], ["Si", 0.125, 0.625, 0.2936], ["Si", 0.375, 0.875, 0.2936], ["Si", 0.625, 0.125, 0.2936], ["Si", 0.875, 0.375, 0.2936], ["Si", 0.625, 0.625, 0.2936], ["Si", 0.875, 0.875, 0.2936], ["Si", 0.0, 0.0, 0.2516], ["Si", 0.25, 0.25, 0.2516], ["Si", 0.0, 0.5, 0.2516], ["Si", 0.25, 0.75, 0.2516], ["Si", 0.5, 0.0, 0.2516], ["Si", 0.75, 0.25, 0.2516], ["Si", 0.5, 0.5, 0.2516], ["Si", 0.75, 0.75, 0.2516], ["Si", 0.125, 0.375, 0.2097], ["Si", 0.375, 0.125, 0.2097], ["Si", 0.125, 0.875, 0.2097], ["Si", 0.375, 0.625, 0.2097], ["Si", 0.625, 0.375, 0.2097], ["Si", 0.875, 0.125, 0.2097], ["Si", 0.625, 0.875, 0.2097], ["Si", 0.875, 0.625, 0.2097], ["Si", 0.0, 0.25, 0.1678], ["Si", 0.25, 0.0, 0.1678], ["Si", 0.0, 0.75, 0.1678], ["Si", 0.25, 0.5, 0.1678], ["Si", 0.5, 0.25, 0.1678], ["Si", 0.75, 0.0, 0.1678], ["Si", 0.5, 0.75, 0.1678], ["Si", 0.75, 0.5, 0.1678], ["Si", 0.125, 0.125, 0.1258], ["Si", 0.375, 0.375, 0.1258], ["Si", 0.125, 0.625, 0.1258], ["Si", 0.375, 0.875, 0.1258], ["Si", 0.625, 0.125, 0.1258], ["Si", 0.875, 0.375, 0.1258], ["Si", 0.625, 0.625, 0.1258], ["Si", 0.875, 0.875, 0.1258], ["Si", 0.0033, 0.9967, 0.0799], ["Si", 0.2487, 0.2508, 0.0823], ["Si", 0.0059, 0.4961, 0.0848], ["Si", 0.2511, 0.7461, 0.0834], ["Si", 0.5028, 0.0025, 0.0844], ["Si", 0.7595, 0.2409, 0.0817], ["Si", 0.503, 0.4962, 0.0849], ["Si", 0.7506, 0.7516, 0.0867], ["Si", 0.1334, 0.388, 0.0388], ["Si", 0.3775, 0.1233, 0.0414], ["Si", 0.1318, 0.8657, 0.0377], ["Si", 0.3813, 0.6231, 0.0435], ["Si", 0.6309, 0.3687, 0.044], ["Si", 0.8835, 0.123, 0.0331], ["Si", 0.6315, 0.8777, 0.0447], ["Si", 0.8771, 0.6234, 0.0482], ["Si", 0.0262, 0.255, 0.9958], ["Si", 0.2966, 0.96, 0.0015], ["Si", 0.9784, 0.7506, 0.0022], ["Si", 0.2862, 0.4922, 0.996], ["Si", 0.4837, 0.2744, 0.0032], ["Si", 0.7728, 0.9592, 0.9973], ["Si", 0.513, 0.7465, 0.0046], ["Si", 0.7266, 0.528, 0.009], ["O", 0.8698, 0.308, 0.6812], ["Si", 0.957, 0.7538, 0.7828], ["Si", 0.253, 0.7099, 0.8162], ["O", 0.3331, 0.2258, 0.9165], ["Si", 0.1793, 0.4238, 0.5452], ["Si", 0.5527, 0.4802, 0.861], ["Si", 0.4492, 0.2384, 0.6327], ["O", 0.2605, 0.533, 0.5664], ["O", 0.4583, 0.4664, 0.8229], ["O", 0.9318, 0.6945, 0.5903], ["O", 0.0474, 0.3219, 0.8774], ["O", 0.3916, 0.8495, 0.9973], ["Si", 0.7406, 0.2107, 0.5105], ["O", 0.5653, 0.7611, 0.6711], ["O", 0.2785, 0.95, 0.5098], ["O", 0.6991, 0.2203, 0.4625], ["Si", 0.4204, 0.0121, 0.5089], ["O", 0.268, 0.4702, 0.7032], ["Si", 0.7121, 0.6426, 0.8111], ["O", 0.3115, 0.8271, 0.7867], ["O", 0.5354, 0.3607, 0.8899], ["Si", 0.5139, 0.7446, 0.8603], ["Si", 0.1682, 0.4642, 0.6649], ["Si", 0.3527, 0.3964, 0.4775], ["O", 0.0333, 0.4879, 0.6864], ["O", 0.6878, 0.5209, 0.8411], ["Si", 0.9092, 0.447, 0.5201], ["Si", 0.9722, 0.0324, 0.6407], ["Si", 0.5467, 0.0983, 0.8385], ["O", 0.8868, 0.8637, 0.9906], ["O", 0.161, 0.3375, 0.6417], ["O", 0.2199, 0.4286, 0.4973], ["O", 0.8507, 0.3027, 0.8135], ["O", 0.042, 0.9547, 0.4695], ["O", 0.8513, 0.7049, 0.8168], ["O", 0.1001, 0.7277, 0.7957], ["Si", 0.6745, 0.9497, 0.544], ["O", 0.204, 0.2901, 0.5662], ["O", 0.8562, 0.3057, 0.517], ["O", 0.026, 0.1201, 0.681], ["O", 0.1891, 0.1852, 0.8254], ["O", 0.0436, 0.4504, 0.7964], ["Si", 0.3795, 0.4617, 0.7816], ["Si", 0.9262, 0.353, 0.9092], ["O", 0.8726, 0.4803, 0.6195], ["O", 0.4979, 0.5375, 0.6641], ["O", 0.9243, 0.9204, 0.6789], ["O", 0.9506, 0.1182, 0.847], ["O", 0.6348, 0.2515, 0.5425], ["Si", 0.9298, 0.1932, 0.7084], ["O", 0.7104, 0.9429, 0.9499], ["O", 0.3193, 0.1629, 0.6266], ["Si", 0.6796, 0.0627, 0.632], ["Si", 0.0397, 0.7979, 0.5825], ["Mg", 0.1181, 0.5561, 0.7525], ["O", 0.593, 0.8452, 0.8848], ["O", 0.3845, 0.3784, 0.9883], ["O", 0.3715, 0.8693, 0.4269], ["O", 0.3666, 0.7588, 0.8545], ["O", 0.3292, 0.282, 0.4474], ["Si", 0.8168, 0.5951, 0.5909], ["Si", 0.9398, 0.357, 0.7789], ["O", 0.9491, 0.5067, 0.4756], ["Si", 0.3158, 0.1941, 0.7978], ["O", 0.5445, 0.7592, 0.9534], ["Si", 0.5986, 0.8761, 0.7013], ["O", 0.9233, 0.5059, 0.8995], ["O", 0.0055, 0.9157, 0.6088], ["O", 0.1386, 0.1323, 0.4321], ["O", 0.212, 0.5842, 0.6411], ["Mg", 0.3109, 0.6339, 0.9042], ["O", 0.7574, 0.063, 0.5201], ["O", 0.2563, 0.5507, 0.9514], ["O", 0.7647, 0.8373, 0.5411], ["O", 0.1349, 0.1008, 0.898], ["O", 0.4203, 0.6796, 0.6078], ["O", 0.8137, 0.2715, 0.8905], ["O", 0.5425, 0.2258, 0.9587], ["Si", 0.8622, 0.6079, 0.9352], ["O", 0.4686, 0.4686, 0.7417], ["O", 0.7278, 0.8609, 0.7267], ["O", 0.5908, 0.7252, 0.8183], ["O", 0.8101, 0.5338, 0.545], ["O", 0.6183, 0.625, 0.0052], ["O", 0.843, 0.4347, 0.7528], ["O", 0.1938, 0.7634, 0.4651], ["Si", 0.0832, 0.178, 0.8602], ["O", 0.9541, 0.3208, 0.9557], ["Si", 0.2753, 0.6412, 0.5999], ["O", 0.7992, 0.5506, 0.6879], ["O", 0.5268, 0.1121, 0.8876], ["O", 0.9437, 0.6502, 0.7452], ["Si", 0.817, 0.5692, 0.7361], ["O", 0.4325, 0.315, 0.6757], ["O", 0.8084, 0.8022, 0.4522], ["O", 0.8343, 0.091, 0.7281], ["O", 0.5852, 0.1793, 0.6348], ["O", 0.7026, 0.6187, 0.7619], ["O", 0.4619, 0.0521, 0.4626], ["O", 0.4453, 0.363, 0.5138], ["Mg", 0.8828, 0.8679, 0.499], ["O", 0.9806, 0.6695, 0.9575], ["Si", 0.4879, 0.2638, 0.5465], ["O", 0.7842, 0.5088, 0.9613], ["O", 0.4575, 0.3225, 0.5915], ["Si", 0.1854, 0.2188, 0.6105], ["O", 0.2804, 0.0065, 0.9528], ["O", 0.4181, 0.1337, 0.5383], ["O", 0.3033, 0.3324, 0.7781], ["O", 0.5348, 0.9283, 0.5249], ["Si", 0.4065, 0.9394, 0.7757], ["O", 0.6764, 0.631, 0.6104], ["O", 0.4207, 0.5084, 0.455], ["Si", 0.5456, 0.6544, 0.6362], ["O", 0.1963, 0.6239, 0.8559], ["O", 0.0726, 0.1254, 0.6099], ["O", 0.8633, 0.3577, 0.4257], ["O", 0.9325, 0.887, 0.7633], ["O", 0.6951, 0.127, 0.8331], ["O", 0.9988, 0.2567, 0.7482], ["O", 0.503, 0.9733, 0.8144], ["Si", 0.4837, 0.2335, 0.9134], ["Si", 0.8561, 0.9411, 0.7221], ["Si", 0.2275, 0.134, 0.9359], ["Si", 0.821, 0.1968, 0.8463], ["O", 0.5061, 0.6061, 0.8849], ["O", 0.3269, 0.069, 0.7699], ["O", 0.0539, 0.8321, 0.5317], ["O", 0.6287, 0.99, 0.6721], ["O", 0.6437, 0.9902, 0.591], ["O", 0.6224, 0.6323, 0.4342], ["O", 0.8275, 0.0875, 0.632], ["O", 0.2857, 0.5837, 0.7833], ["O", 0.0336, 0.4494, 0.5479], ["O", 0.1826, 0.7545, 0.5905], ["O", 0.4496, 0.2016, 0.8207], ["O", 0.1452, 0.1927, 0.972], ["Mg", 0.0654, 0.5038, 0.8541], ["Si", 0.8923, 0.4487, 0.6671], ["Si", 0.6589, 0.8164, 0.9294], ["O", 0.4871, 0.9043, 0.7347], ["Si", 0.4211, 0.4504, 0.6946], ["Si", 0.1536, 0.8774, 0.4949], ["O", 0.7706, 0.7152, 0.918]]}, "definitions": "The barrier for holes is the channel's valence edge less the insulator's, and that for electrons is the insulator's conduction edge less the channel's. By our own rule, the glass's valence edge passes over one filled level for every 20 anions, which in oxides usually puts it 0.2 to 0.7 eV under the highest, and with nitrogen can put it further. Its conduction edge passes over up to as many empty levels that are spread over fewer than ten atoms.", "run_times": ["r²SCAN and HSE06 on the channel's crystal in our DFT code (8 atoms): 26 s on 16 vCPUs (Intel Xeon).", "melt, quench and vibrations of the glass with PET-MAD, 6 runs (116 atoms): 1,085 to 1,237 s each on 4 vCPUs (Intel Xeon).", "r²SCAN relaxation of the glass in our DFT code, 6 runs (116 atoms): 180 to 485 s each on 16 vCPUs (AMD EPYC, Intel Xeon).", "levels of the glass in our DFT code, once with HSE06 and twice with dielectric-dependent PBE0, 6 runs (116 atoms): 208 to 313 s each on 16 vCPUs (AMD EPYC).", "melt and quench of the insulator on the channel with PET-MAD, 10 runs (232 atoms): 788 to 1,539 s each on 16 vCPUs (AMD EPYC).", "r²SCAN relaxation of the stack in our DFT code, 10 runs (232 atoms): 114 to 284 s each on 16 vCPUs (AMD EPYC, Intel Xeon)."]}